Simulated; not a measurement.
{"formula": "La2NCl3", "space_group": "Ibam", "property": "lattice thermal conductivity", "of": {"temperature_K": 300}, "method": {"name": "harmonic phonons by finite displacements in r²SCAN", "program": "Our DFT code for the forces and phonopy 4.13 for the interpolation, with our own scripts for the force constants and sums", "known_error": "In our tests of r²SCAN, 11 of 136 crystals with a measured structure had an imaginary mode, and in 7 crystals whose lowest mode was at 20i to 73i cm⁻¹, VASP's lay within 9 cm⁻¹ of it."}, "notes": ["Wavevectors q are in the reciprocal axes of the conventional cell.", "The remaining notes are on the crystal's structure and ground state.", "The gap of a halide in r²SCAN is typically 25 to 35% too narrow, by our tests."], "caution": "Some of these results are doubtful; see the notes after them.", "structure": {"cell": {"a": 6.946, "b": 13.829, "c": 6.171}, "sites": [["La", "8j", 0.177, 0.0937, 0], ["N", "4a", 0, 0, 0.25], ["Cl", "4b", 0.5, 0, 0.25], ["Cl", "8j", 0.1886, 0.8031, 0]], "relaxed_in": "r²SCAN", "starting_structure": "a calculated one from the Materials Project"}, "values": {"conductivity_W_per_m_K": null}, "ground_state": {"method": "r²SCAN", "program": "our DFT code", "energy_above_hull_meV_per_atom": 0, "magnetic_order": "none"}, "notes_on_the_results": {"notes": ["No conductivity was calculated, since the Boltzmann equation needs every phonon to be real.", "There are imaginary modes at 1 of the 5 wavevectors that were calculated. The lowest calculated mode is 13i cm⁻¹ at q = (1/2, 1/2, 0). It has 67% of its kinetic energy on La and 30% on Cl. Cl moves furthest. So the crystal would probably distort at 0 K, unless zero-point motion prevents it. Heat can make such a structure stable, which harmonic phonons can't show.", "The remaining notes are on the crystal's structure and ground state.", "Learned potentials relaxed some other structures of this formula and put them higher, and DFT didn't calculate them, so one may still be lower."]}, "run_times": {"this_property": ["Our DFT code, r²SCAN single point, 13 runs (12 atoms, 4×4×4 k-mesh): 14 to 35 s each on 4 vCPUs (AMD EPYC), summing to 5.9 min.", "Our DFT code, r²SCAN single point, 35 runs (24 atoms, 32 k-points): 15 to 23 s each on 16 vCPUs (AMD EPYC), summing to 11 min.", "Our DFT code, r²SCAN DFPT permittivity and Born charges with their ground state (12 atoms, 32 k-points, further k-points of its own for the field's response): 15 s on 16 vCPUs (AMD EPYC).", "phonopy, phonon spectrum and thermal properties from given force constants (12 atoms): 4 s on 4 vCPUs (AMD EPYC).", "phonopy, phonon density of states from given force constants (12 atoms): 3 s on 4 vCPUs (AMD EPYC).", "Together these used 3.4 vCPU-hours."]}}